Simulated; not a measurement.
{"material": "amorphous Nb₀.₇La₀.₃O₂.₂ on AlGaAs₂", "family": "amorphous insulators on silicon, germanium and other cubic channels", "design": {"channel": "AlGaAs2", "host": "Nb", "guest": "La", "share": 0.3, "nitrogen": 0}, "what": "one periodic stack of amorphous Nb₀.₇La₀.₃O₂.₂ and AlGaAs₂(001), with two interfaces", "formula": "Al24Ga24La12Nb28As40O100", "method": "A stack is periodic, with two abrupt interfaces on AlGaAs₂(001), and has no native oxide, interlayer, hydrogen or fixed charge. Both of the channel's faces end in Al and Ga. The insulator has just enough extra anions to take the electrons of the faces' cut bonds. The channel is an unstrained, ordered cell of eight atoms, and not a random alloy. The insulator was melted and quenched between the faces by the learned potential PET-MAD, with every mass set to 25 u, under restraints that keep the channel whole, its back bonds free of anions, the anions apart and the film unpolarised. Then r²SCAN relaxed it for up to about eight steps at one k-point, with the channel's inner planes held, and lined up the two sides by the potentials at their atoms. The insulator's edges are medians over 6 cells of the glass alone, which PET-MAD quenched and r²SCAN relaxed. They are from PBE0 with 1/ε∞ of exact exchange, in one snapshot of PET-MAD's zero-point and 300 K vibrations. The channel's edges are HSE06's at r²SCAN's lattice, with the valence edge raised as spin–orbit coupling raises r²SCAN's. The code is our DFT code, but for the channel's lattice and spin–orbit shift and the glass's ε∞, which are VASP's.", "check_against_measurements": {"summary": "This method failed its check, against internal photoemission from one group on 12 channels and photoemission from seven groups on silicon. Between channels, a change in the insulator's conduction edge over the channel's valence edge was 0.68 eV off (root mean square), where 0.5 was allowed and predicting no change gives 0.70. A change of insulator was 0.69 eV off for electrons, against 0.64, and 0.87 for holes, against 0.92. Without silica, both were about twice as far off as predicting no change. Against internal photoemission, the conduction edges of insulators other than silica lay 0.5 eV too low on silicon, on average, and 0.5 eV too high on germanium. Barriers for holes were 0.7 eV too high on average, and Al₂O₃'s and HfO₂'s on silicon 0.9 to 2.3 eV too high. Nine of the alloy channels weren't compared, SiGe among them. The channel's gap, which the barrier for electrons subtracts, is unchecked, as are the density, the permittivity and the bonds.", "properties": {}}, "caveats": ["The potential feels no long-range field, and it sets where the ions near the interface end up, and so the interface's dipole. Melting eight pairs again in r²SCAN moved their mean barriers by up to 0.7 eV, and the standard errors leave that out.", "A stack has a gap if r²SCAN gives it over 0.3 eV at its one k-point. The others are averaged in, and the mean is unsound if they are the majority.", "By our own rule, a cell is partly crystallised if its cations' strongest Bragg peak is over half a perfect crystal's. Glassy ones have 0.15 to 0.4 of it, and some lie between.", "The hybrid's gaps of these glasses can miss those of real films by about 2 eV either way. Silica's is 9.9 eV against a measured 8.9 (Afanas'ev and Stesmans, 2000)."], "this_stack": {"electron_barrier_ev": 0.091, "hole_barrier_ev": 3.576, "r2scan_gap_at_one_k_point_ev": 1.069}, "mean_of_all_stacks": {"electron_barrier_ev": 0.365, "hole_barrier_ev": 3.302, "percent_with_a_gap": 100.0}, "partly_crystallised": false, "strongest_bragg_peak_of_the_cations": 0.167, "mean_atom_of_the_channel_faces": {"bonds_to_insulator_anions": 2.125, "bonds_to_insulator_cations": 0.0, "bonds_along_the_face": 0.0, "share_with_under_four_bonds": 0.0}, "largest_force_left_ev_angstrom": 0.473, "quench_ps": 13.8, "structure_from_learned_potential": {"lattice_angstrom": [[11.347, 0.0, 0.0], [0.0, 11.347, 0.0], [0.0, 0.0, 35.592]], "sites_fractional": [["Al", 0.9739, 0.9969, 0.4005], ["Ga", 0.2685, 0.2802, 0.388], ["Al", 0.955, 0.4962, 0.419], ["Ga", 0.2874, 0.7897, 0.3975], ["Al", 0.4975, 0.9969, 0.3971], ["Ga", 0.7049, 0.198, 0.3961], ["Al", 0.4869, 0.4768, 0.3999], ["Ga", 0.7778, 0.785, 0.3964], ["As", 0.1136, 0.3954, 0.3603], ["As", 0.3745, 0.124, 0.3564], ["As", 0.1254, 0.8833, 0.3626], ["As", 0.3795, 0.6257, 0.3614], ["As", 0.6211, 0.3661, 0.3597], ["As", 0.8707, 0.1266, 0.3569], ["As", 0.6242, 0.8736, 0.3572], ["As", 0.8779, 0.619, 0.3638], ["Al", 0.0028, 0.2557, 0.32], ["Ga", 0.246, 0.0005, 0.3188], ["Al", 0.0026, 0.747, 0.3221], ["Ga", 0.2475, 0.5031, 0.3197], ["Al", 0.4995, 0.2486, 0.3177], ["Ga", 0.7495, 0.9987, 0.318], ["Al", 0.5016, 0.747, 0.3191], ["Ga", 0.7503, 0.4994, 0.3214], ["As", 0.1246, 0.125, 0.279], ["As", 0.3754, 0.375, 0.279], ["As", 0.1246, 0.625, 0.279], ["As", 0.3754, 0.875, 0.279], ["As", 0.6246, 0.125, 0.279], ["As", 0.8754, 0.375, 0.279], ["As", 0.6246, 0.625, 0.279], ["As", 0.8754, 0.875, 0.279], ["Al", 0.0, 0.0, 0.2391], ["Ga", 0.25, 0.25, 0.2391], ["Al", 0.0, 0.5, 0.2391], ["Ga", 0.25, 0.75, 0.2391], ["Al", 0.5, 0.0, 0.2391], ["Ga", 0.75, 0.25, 0.2391], ["Al", 0.5, 0.5, 0.2391], ["Ga", 0.75, 0.75, 0.2391], ["As", 0.1246, 0.375, 0.1993], ["As", 0.3754, 0.125, 0.1993], ["As", 0.1246, 0.875, 0.1993], ["As", 0.3754, 0.625, 0.1993], ["As", 0.6246, 0.375, 0.1993], ["As", 0.8754, 0.125, 0.1993], ["As", 0.6246, 0.875, 0.1993], ["As", 0.8754, 0.625, 0.1993], ["Al", 0.0, 0.25, 0.1594], ["Ga", 0.25, 0.0, 0.1594], ["Al", 0.0, 0.75, 0.1594], ["Ga", 0.25, 0.5, 0.1594], ["Al", 0.5, 0.25, 0.1594], ["Ga", 0.75, 0.0, 0.1594], ["Al", 0.5, 0.75, 0.1594], ["Ga", 0.75, 0.5, 0.1594], ["As", 0.1246, 0.125, 0.1196], ["As", 0.3754, 0.375, 0.1196], ["As", 0.1246, 0.625, 0.1196], ["As", 0.3754, 0.875, 0.1196], ["As", 0.6246, 0.125, 0.1196], ["As", 0.8754, 0.375, 0.1196], ["As", 0.6246, 0.625, 0.1196], ["As", 0.8754, 0.875, 0.1196], ["Al", 0.999, 0.0002, 0.0781], ["Ga", 0.2438, 0.2574, 0.0816], ["Al", 0.9901, 0.5087, 0.078], ["Ga", 0.2463, 0.7534, 0.0777], ["Al", 0.5015, 0.0002, 0.0805], ["Ga", 0.7478, 0.2524, 0.0768], ["Al", 0.4981, 0.5016, 0.0791], ["Ga", 0.753, 0.7457, 0.0808], ["As", 0.1192, 0.3788, 0.0406], ["As", 0.379, 0.1371, 0.046], ["As", 0.1236, 0.8793, 0.0364], ["As", 0.3768, 0.6303, 0.037], ["As", 0.6182, 0.3796, 0.0369], ["As", 0.8763, 0.124, 0.0346], ["As", 0.6288, 0.8743, 0.0405], ["As", 0.8773, 0.6433, 0.0376], ["Al", 0.0314, 0.2286, 0.9984], ["Ga", 0.2457, 0.0321, 0.006], ["Al", 0.0086, 0.7837, 0.984], ["Ga", 0.2679, 0.4803, 0.0017], ["Al", 0.4699, 0.2691, 0.9999], ["Ga", 0.7771, 0.9642, 0.9983], ["Al", 0.5257, 0.7381, 0.9991], ["Ga", 0.727, 0.5349, 0.0025], ["O", 0.1119, 0.9741, 0.7682], ["Nb", 0.2367, 0.1164, 0.7666], ["O", 0.9806, 0.4351, 0.6667], ["O", 0.39, 0.7693, 0.7728], ["Nb", 0.5156, 0.0099, 0.9505], ["Nb", 0.6968, 0.5825, 0.4663], ["O", 0.0983, 0.2199, 0.6596], ["O", 0.3984, 0.458, 0.5611], ["O", 0.6459, 0.6382, 0.7558], ["Nb", 0.4858, 0.5827, 0.5252], ["O", 0.002, 0.3124, 0.9573], ["O", 0.9463, 0.2116, 0.5027], ["O", 0.2463, 0.5388, 0.7769], ["O", 0.4529, 0.7355, 0.8857], ["O", 0.9649, 0.7135, 0.8876], ["O", 0.2439, 0.4302, 0.693], ["Nb", 0.5647, 0.6812, 0.919], ["Nb", 0.3739, 0.5241, 0.6634], ["O", 0.5573, 0.2981, 0.8456], ["O", 0.8806, 0.8905, 0.4149], ["O", 0.5917, 0.1013, 0.414], ["O", 0.3337, 0.66, 0.5208], ["O", 0.0003, 0.3557, 0.4374], ["Nb", 0.8842, 0.392, 0.927], ["Nb", 0.1034, 0.6236, 0.9271], ["O", 0.809, 0.9767, 0.4929], ["La", 0.6505, 0.7006, 0.6913], ["O", 0.9873, 0.6403, 0.9653], ["O", 0.7349, 0.1408, 0.793], ["O", 0.3942, 0.1901, 0.5752], ["O", 0.5366, 0.5134, 0.9061], ["O", 0.7406, 0.4299, 0.7967], ["O", 0.3315, 0.6287, 0.7059], ["Nb", 0.6717, 0.5726, 0.8014], ["Nb", 0.7995, 0.1468, 0.4886], ["O", 0.6133, 0.6307, 0.9763], ["O", 0.2029, 0.0881, 0.8199], ["O", 0.531, 0.5514, 0.8288], ["O", 0.74, 0.9955, 0.8589], ["O", 0.3233, 0.2362, 0.7871], ["O", 0.5176, 0.1662, 0.9659], ["Nb", 0.0843, 0.2445, 0.6067], ["Nb", 0.2811, 0.1501, 0.5368], ["O", 0.2202, 0.2456, 0.438], ["Nb", 0.9164, 0.6557, 0.5475], ["O", 0.3038, 0.5994, 0.6249], ["O", 0.3954, 0.2303, 0.5005], ["O", 0.0825, 0.6454, 0.6995], ["O", 0.3961, 0.8985, 0.4194], ["La", 0.9319, 0.0944, 0.7635], ["O", 0.5533, 0.7037, 0.4936], ["O", 0.2977, 0.0031, 0.5201], ["La", 0.3284, 0.666, 0.8297], ["Nb", 0.9068, 0.5896, 0.8583], ["O", 0.409, 0.3673, 0.6403], ["O", 0.8157, 0.265, 0.9057], ["Nb", 0.6954, 0.7372, 0.5838], ["O", 0.8249, 0.5073, 0.4469], ["O", 0.1349, 0.7377, 0.8066], ["O", 0.3212, 0.4596, 0.8481], ["O", 0.0287, 0.9405, 0.8497], ["Nb", 0.4576, 0.3374, 0.5916], ["O", 0.5763, 0.9363, 0.4759], ["O", 0.4773, 0.0076, 0.9009], ["O", 0.4924, 0.8069, 0.9549], ["O", 0.9709, 0.084, 0.9032], ["O", 0.1202, 0.2812, 0.8717], ["Nb", 0.0393, 0.3157, 0.7015], ["Nb", 0.1578, 0.6295, 0.4774], ["O", 0.2511, 0.7362, 0.4492], ["O", 0.8132, 0.689, 0.5075], ["O", 0.9713, 0.1813, 0.8216], ["O", 0.9331, 0.2687, 0.5938], ["Nb", 0.9852, 0.5996, 0.6584], ["O", 0.53, 0.563, 0.6669], ["O", 0.3486, 0.0185, 0.7416], ["La", 0.197, 0.5572, 0.5709], ["O", 0.289, 0.8844, 0.8415], ["O", 0.1237, 0.7964, 0.9474], ["O", 0.6147, 0.3436, 0.5903], ["O", 0.3533, 0.9827, 0.9682], ["O", 0.6807, 0.9815, 0.9547], ["O", 0.5322, 0.9681, 0.8015], ["O", 0.0741, 0.4245, 0.7416], ["Nb", 0.6991, 0.8519, 0.4925], ["O", 0.709, 0.2157, 0.523], ["O", 0.2119, 0.6804, 0.89], ["O", 0.1216, 0.1964, 0.7402], ["Nb", 0.7017, 0.9913, 0.8095], ["Nb", 0.071, 0.1205, 0.866], ["La", 0.1511, 0.3845, 0.8107], ["Nb", 0.4669, 0.4146, 0.8687], ["O", 0.9652, 0.4984, 0.5451], ["O", 0.0129, 0.4941, 0.9035], ["O", 0.1785, 0.2511, 0.5053], ["O", 0.583, 0.5415, 0.4318], ["O", 0.7834, 0.4534, 0.9609], ["O", 0.8425, 0.657, 0.669], ["O", 0.8921, 0.8804, 0.9718], ["O", 0.1556, 0.1311, 0.574], ["Nb", 0.4593, 0.9005, 0.7572], ["O", 0.3876, 0.2896, 0.8947], ["O", 0.4333, 0.4633, 0.4871], ["O", 0.0475, 0.5996, 0.442], ["O", 0.2217, 0.0803, 0.8929], ["O", 0.7754, 0.2187, 0.4436], ["O", 0.6554, 0.7832, 0.63], ["Nb", 0.1427, 0.8919, 0.8155], ["O", 0.0041, 0.5131, 0.8259], ["O", 0.5531, 0.6439, 0.5691], ["O", 0.1713, 0.3732, 0.5952], ["O", 0.0816, 0.6887, 0.5209], ["La", 0.3947, 0.8501, 0.4855], ["La", 0.8642, 0.8968, 0.9044], ["Nb", 0.063, 0.2299, 0.4615], ["O", 0.3576, 0.3561, 0.9814], ["O", 0.9083, 0.2407, 0.7157], ["La", 0.794, 0.3792, 0.5573], ["O", 0.8051, 0.4734, 0.8781], ["O", 0.8614, 0.7862, 0.5771], ["O", 0.8144, 0.9222, 0.7813], ["O", 0.6564, 0.8493, 0.5443], ["La", 0.2843, 0.8663, 0.9122], ["O", 0.0259, 0.091, 0.4373], ["O", 0.2063, 0.5177, 0.9532], ["La", 0.2157, 0.2877, 0.9326], ["Nb", 0.3251, 0.3498, 0.4735], ["O", 0.0335, 0.6295, 0.6091], ["O", 0.566, 0.871, 0.7213], ["La", 0.3885, 0.1242, 0.853], ["O", 0.6506, 0.5014, 0.5105], ["La", 0.7733, 0.2844, 0.8421], ["O", 0.1524, 0.1463, 0.9817], ["O", 0.7176, 0.7477, 0.4461], ["O", 0.7895, 0.6651, 0.8274], ["Nb", 0.1992, 0.5513, 0.727], ["O", 0.7016, 0.7397, 0.9034], ["O", 0.3797, 0.3795, 0.4199], ["O", 0.2047, 0.4746, 0.4872], ["O", 0.7805, 0.5847, 0.5778]]}, "structure_after_r2scan": {"lattice_angstrom": [[11.347, 0.0, 0.0], [0.0, 11.347, 0.0], [0.0, 0.0, 35.592]], "sites_fractional": [["Al", 0.9759, 0.9919, 0.4], ["Ga", 0.2674, 0.2753, 0.3867], ["Al", 0.9639, 0.4848, 0.4154], ["Ga", 0.289, 0.7848, 0.3963], ["Al", 0.4973, 0.9943, 0.3964], ["Ga", 0.7044, 0.1938, 0.3964], ["Al", 0.488, 0.4716, 0.3984], ["Ga", 0.7807, 0.78, 0.3955], ["As", 0.1131, 0.3923, 0.3603], ["As", 0.3737, 0.1211, 0.3559], ["As", 0.1273, 0.8805, 0.3624], ["As", 0.3803, 0.6229, 0.3608], ["As", 0.6244, 0.3625, 0.3594], ["As", 0.8715, 0.1247, 0.3576], ["As", 0.6261, 0.8711, 0.3576], ["As", 0.8796, 0.6169, 0.3629], ["Al", 0.0006, 0.2535, 0.3197], ["Ga", 0.2455, 0.9989, 0.3181], ["Al", 0.0021, 0.7465, 0.3215], ["Ga", 0.2473, 0.5028, 0.3193], ["Al", 0.4995, 0.2476, 0.3176], ["Ga", 0.7493, 0.9984, 0.3181], ["Al", 0.5021, 0.7471, 0.3188], ["Ga", 0.7504, 0.4992, 0.3208], ["As", 0.1246, 0.125, 0.279], ["As", 0.3754, 0.375, 0.279], ["As", 0.1246, 0.625, 0.279], ["As", 0.3754, 0.875, 0.279], ["As", 0.6246, 0.125, 0.279], ["As", 0.8754, 0.375, 0.279], ["As", 0.6246, 0.625, 0.279], ["As", 0.8754, 0.875, 0.279], ["Al", 0.0, 0.0, 0.2391], ["Ga", 0.25, 0.25, 0.2391], ["Al", 0.0, 0.5, 0.2391], ["Ga", 0.25, 0.75, 0.2391], ["Al", 0.5, 0.0, 0.2391], ["Ga", 0.75, 0.25, 0.2391], ["Al", 0.5, 0.5, 0.2391], ["Ga", 0.75, 0.75, 0.2391], ["As", 0.1246, 0.375, 0.1993], ["As", 0.3754, 0.125, 0.1993], ["As", 0.1246, 0.875, 0.1993], ["As", 0.3754, 0.625, 0.1993], ["As", 0.6246, 0.375, 0.1993], ["As", 0.8754, 0.125, 0.1993], ["As", 0.6246, 0.875, 0.1993], ["As", 0.8754, 0.625, 0.1993], ["Al", 0.0, 0.25, 0.1594], ["Ga", 0.25, 0.0, 0.1594], ["Al", 0.0, 0.75, 0.1594], ["Ga", 0.25, 0.5, 0.1594], ["Al", 0.5, 0.25, 0.1594], ["Ga", 0.75, 0.0, 0.1594], ["Al", 0.5, 0.75, 0.1594], ["Ga", 0.75, 0.5, 0.1594], ["As", 0.1246, 0.125, 0.1196], ["As", 0.3754, 0.375, 0.1196], ["As", 0.1246, 0.625, 0.1196], ["As", 0.3754, 0.875, 0.1196], ["As", 0.6246, 0.125, 0.1196], ["As", 0.8754, 0.375, 0.1196], ["As", 0.6246, 0.625, 0.1196], ["As", 0.8754, 0.875, 0.1196], ["Al", 0.0007, 0.9991, 0.0785], ["Ga", 0.2445, 0.2567, 0.082], ["Al", 0.9917, 0.5071, 0.0776], ["Ga", 0.2498, 0.7507, 0.0786], ["Al", 0.5035, 0.9983, 0.0807], ["Ga", 0.7505, 0.25, 0.0777], ["Al", 0.5009, 0.4991, 0.0787], ["Ga", 0.7532, 0.7446, 0.081], ["As", 0.1203, 0.3747, 0.04], ["As", 0.3836, 0.1385, 0.0473], ["As", 0.1333, 0.8824, 0.0377], ["As", 0.3775, 0.6273, 0.0368], ["As", 0.6245, 0.3762, 0.037], ["As", 0.8783, 0.1201, 0.035], ["As", 0.628, 0.8718, 0.0398], ["As", 0.8797, 0.6442, 0.0378], ["Al", 0.0375, 0.2183, 0.9993], ["Ga", 0.2565, 0.0305, 0.0071], ["Al", 0.0283, 0.788, 0.9857], ["Ga", 0.2709, 0.475, 0.0016], ["Al", 0.4773, 0.2639, 0.0009], ["Ga", 0.784, 0.9574, 0.9994], ["Al", 0.527, 0.7319, 0.9989], ["Ga", 0.7325, 0.5318, 0.0035], ["O", 0.1473, 0.9595, 0.7694], ["Nb", 0.2723, 0.0946, 0.7681], ["O", 0.0217, 0.4183, 0.667], ["O", 0.3992, 0.7433, 0.774], ["Nb", 0.5275, 0.0002, 0.9534], ["Nb", 0.7043, 0.5701, 0.4633], ["O", 0.1323, 0.2018, 0.6574], ["O", 0.4177, 0.4355, 0.5592], ["O", 0.6813, 0.5708, 0.7538], ["Nb", 0.497, 0.5632, 0.5231], ["O", 0.0032, 0.2938, 0.9572], ["O", 0.9483, 0.2093, 0.5032], ["O", 0.2772, 0.5204, 0.7784], ["O", 0.4778, 0.7207, 0.8844], ["O", 0.9783, 0.6877, 0.8887], ["O", 0.2671, 0.3981, 0.6944], ["Nb", 0.5845, 0.6705, 0.9197], ["Nb", 0.3952, 0.4819, 0.6621], ["O", 0.5738, 0.2662, 0.8514], ["O", 0.8813, 0.8865, 0.4145], ["O", 0.5892, 0.0992, 0.4141], ["O", 0.3435, 0.6409, 0.5192], ["O", 0.0039, 0.345, 0.4367], ["Nb", 0.8793, 0.3687, 0.9295], ["Nb", 0.1122, 0.6161, 0.9287], ["O", 0.8205, 0.9608, 0.4934], ["La", 0.6713, 0.645, 0.6911], ["O", 0.049, 0.6363, 0.9772], ["O", 0.7636, 0.0968, 0.7915], ["O", 0.4112, 0.1656, 0.5701], ["O", 0.5599, 0.5, 0.9074], ["O", 0.7631, 0.366, 0.8007], ["O", 0.3721, 0.5864, 0.7064], ["Nb", 0.7011, 0.5119, 0.8011], ["Nb", 0.8078, 0.1314, 0.4881], ["O", 0.6174, 0.6243, 0.9774], ["O", 0.2239, 0.0768, 0.8214], ["O", 0.5596, 0.5091, 0.8289], ["O", 0.7733, 0.9711, 0.8584], ["O", 0.354, 0.216, 0.7899], ["O", 0.5265, 0.1558, 0.9687], ["Nb", 0.1064, 0.2241, 0.605], ["Nb", 0.2913, 0.1306, 0.5336], ["O", 0.222, 0.2343, 0.4364], ["Nb", 0.9277, 0.6376, 0.5442], ["O", 0.3218, 0.5641, 0.6259], ["O", 0.4023, 0.2142, 0.4971], ["O", 0.1211, 0.6295, 0.7024], ["O", 0.3988, 0.892, 0.4186], ["La", 0.9646, 0.0802, 0.7624], ["O", 0.5637, 0.6898, 0.4936], ["O", 0.3043, 0.9845, 0.5157], ["La", 0.3478, 0.6491, 0.8342], ["Nb", 0.9385, 0.5536, 0.86], ["O", 0.4183, 0.3267, 0.637], ["O", 0.7822, 0.2487, 0.9174], ["Nb", 0.7056, 0.7066, 0.5829], ["O", 0.829, 0.4947, 0.442], ["O", 0.1586, 0.7252, 0.81], ["O", 0.3461, 0.4424, 0.85], ["O", 0.0584, 0.9269, 0.8547], ["Nb", 0.4743, 0.3104, 0.5885], ["O", 0.586, 0.925, 0.478], ["O", 0.4871, 0.9978, 0.9037], ["O", 0.5004, 0.7965, 0.9537], ["O", 0.9627, 0.0957, 0.8958], ["O", 0.1431, 0.2712, 0.8704], ["Nb", 0.0832, 0.2972, 0.7009], ["Nb", 0.1657, 0.6156, 0.4757], ["O", 0.257, 0.7232, 0.4476], ["O", 0.8229, 0.6665, 0.505], ["O", 0.9986, 0.1677, 0.8193], ["O", 0.9531, 0.2507, 0.5946], ["Nb", 0.0202, 0.5836, 0.6617], ["O", 0.5541, 0.5115, 0.6623], ["O", 0.3927, 0.9965, 0.7475], ["La", 0.2106, 0.5396, 0.5703], ["O", 0.3129, 0.8739, 0.8437], ["O", 0.1082, 0.8088, 0.9407], ["O", 0.6313, 0.3186, 0.5891], ["O", 0.3645, 0.9693, 0.9715], ["O", 0.6923, 0.973, 0.9554], ["O", 0.5952, 0.892, 0.7953], ["O", 0.1064, 0.4067, 0.7427], ["Nb", 0.7091, 0.8379, 0.4927], ["O", 0.7174, 0.1959, 0.5233], ["O", 0.2332, 0.6711, 0.8953], ["O", 0.1644, 0.1789, 0.7392], ["Nb", 0.7516, 0.9452, 0.8082], ["Nb", 0.0894, 0.1115, 0.8654], ["La", 0.1815, 0.36, 0.8103], ["Nb", 0.4914, 0.3967, 0.8715], ["O", 0.9875, 0.4831, 0.5479], ["O", 0.0207, 0.4827, 0.9092], ["O", 0.1859, 0.2357, 0.5047], ["O", 0.5844, 0.5363, 0.4304], ["O", 0.8, 0.4661, 0.9604], ["O", 0.8734, 0.6322, 0.672], ["O", 0.8993, 0.8692, 0.9739], ["O", 0.1707, 0.1083, 0.5723], ["Nb", 0.488, 0.8581, 0.7558], ["O", 0.4005, 0.2796, 0.8987], ["O", 0.4388, 0.4486, 0.4846], ["O", 0.0532, 0.5864, 0.4412], ["O", 0.2286, 0.0701, 0.8961], ["O", 0.7765, 0.2055, 0.4442], ["O", 0.6756, 0.7438, 0.6304], ["Nb", 0.1681, 0.8792, 0.8182], ["O", 0.0546, 0.5051, 0.8296], ["O", 0.5606, 0.6247, 0.5682], ["O", 0.1936, 0.3494, 0.5902], ["O", 0.0899, 0.6748, 0.5195], ["La", 0.4042, 0.8326, 0.4832], ["La", 0.8948, 0.8792, 0.9073], ["Nb", 0.0668, 0.2217, 0.4616], ["O", 0.3649, 0.3508, 0.9827], ["O", 0.95, 0.2236, 0.714], ["La", 0.8148, 0.3534, 0.5568], ["O", 0.8468, 0.4152, 0.8745], ["O", 0.879, 0.7577, 0.5762], ["O", 0.8816, 0.8939, 0.7834], ["O", 0.6743, 0.8265, 0.5451], ["La", 0.2958, 0.8603, 0.915], ["O", 0.0244, 0.0824, 0.4387], ["O", 0.219, 0.503, 0.9513], ["La", 0.2235, 0.2877, 0.9342], ["Nb", 0.3305, 0.3354, 0.4712], ["O", 0.066, 0.6172, 0.6134], ["O", 0.5713, 0.8109, 0.7155], ["La", 0.4032, 0.1187, 0.8581], ["O", 0.6563, 0.4857, 0.5074], ["La", 0.788, 0.2211, 0.8508], ["O", 0.1603, 0.1398, 0.9822], ["O", 0.725, 0.7374, 0.4457], ["O", 0.8136, 0.6088, 0.8275], ["Nb", 0.2329, 0.529, 0.729], ["O", 0.7242, 0.7287, 0.906], ["O", 0.3802, 0.3727, 0.4177], ["O", 0.2104, 0.4594, 0.4857], ["O", 0.7895, 0.5587, 0.5741]]}, "definitions": "The barrier for holes is the channel's valence edge less the insulator's, and that for electrons is the insulator's conduction edge less the channel's. By our own rule, the glass's valence edge passes over one filled level for every 20 anions, which in oxides usually puts it 0.2 to 0.7 eV under the highest, and with nitrogen can put it further. Its conduction edge passes over up to as many empty levels that are spread over fewer than ten atoms.", "run_times": ["r²SCAN and HSE06 on the channel's crystal in our DFT code (8 atoms): 41 s on 16 vCPUs (AMD EPYC).", "melt, quench and vibrations of the glass with PET-MAD, 6 runs (96 atoms): 1,632 to 2,655 s each on 4 vCPUs (AMD EPYC).", "r²SCAN relaxation of the glass in our DFT code, 6 runs (96 atoms): 173 to 681 s each on 16 vCPUs (AMD EPYC, Intel Xeon).", "levels of the glass in our DFT code, once with HSE06 and twice with dielectric-dependent PBE0, 6 runs (96 atoms): 316 to 1,322 s each on 16 vCPUs (AMD EPYC, Intel Xeon).", "melt and quench of the insulator on the channel with PET-MAD, 10 runs (228 atoms): 443 to 1,061 s each on 16 vCPUs (AMD EPYC, Intel Xeon).", "r²SCAN relaxation of the stack in our DFT code, 10 runs (228 atoms): 332 to 730 s each on 16 vCPUs (Intel Xeon)."]}